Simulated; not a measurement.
{"fragment": "cyclo[CH(O)CH2CH2CHCHCH2CH2CH]", "formula": "C8H12O", "face": "Cu(111)", "about": "Part of a network of reactions for the thermal atomic layer deposition of Cu on itself. The slab was cut from the crystal at rev-vdW-DF2's lattice (a = 3.608 Å), and is 6.2 Å thick, with its lowest 50% of atoms held. In rev-vdW-DF2's tests of this slab with Cl, CO and an adatom, a finer k-mesh than the energies' moved an energy of adsorption by up to 0.02 eV (1.4%), a wider cell (where the site was the same) by 0.03 eV (2.2%), and more held layers by 0.04 eV (3.0%), where the percentages are of those energies' mean size.", "method": "Plane-wave PAW DFT. rev-vdW-DF2 made the structures and vibrations, from starts that learned potentials proposed, and r²SCAN+rVV10, optB88-vdW and RPBE are single points on those structures. optB88-vdW is close kin to rev-vdW-DF2, so their agreement shows little, and RPBE has no dispersion, so it binds large fragments too weakly. A star marks what is adsorbed. Each fragment is alone in its cell on a clean face, where a film that grows is crowded and rough. Energies are electronic, with no zero-point energy unless they say so. The slab is Cu64, with its lowest 32 atoms held, in a cell of 0.90 nm² by 25 Å, with a dipole correction. Its k-mesh is 2×2 shifted for structures and 4×4 shifted for energies, which are extrapolated from a Gaussian smearing of 0.2 eV. Each energy had a search for lower electronic states. rev-vdW-DF2's also tested for a magnet, and the other methods have spin only where it found one. Free molecules and solids were relaxed in rev-vdW-DF2 too, in cells and meshes of their own, and each method has one cutoff for them and the slab. Atoms count as bonded within 1.22 times the sum of their covalent radii plus 0.1 Å, and hollows of different stacking aren't told apart. Wavenumbers are with the slab held still, so by the reduced mass the stretch of a bond to one of its atoms is too low, by up to about half where that atom is much the lighter.", "search": "The learned potential PET-MAD relaxed 112 starts, which were made by docking it at random sites. It then tried 96 changes to the lowest. Another learned potential relaxed 144 more starts. DFT relaxed 5 of the proposed structures.", "known_errors": ["Against 9 binding energies of H, O and small molecules on Ru, Rh and Ir, derived from measurements, the mean absolute error was 0.33 eV (29% of the mean size) in rev-vdW-DF2, 0.49 (43%) in r²SCAN+rVV10, 0.33 (29%) in optB88-vdW and 0.29 (25%) in RPBE. In rev-vdW-DF2, all of them were too strong. RPBE's error is mostly that of NH₃ and two alkanes, which it binds too weakly or not at all. In rev-vdW-DF2, 7 differences between them of over 0.2 eV (0.61 on average) were 25% off, and 100% had the right sign. So rev-vdW-DF2 missed our pass mark (0.2 eV and 25%, with differences under 50% off and 85% right in sign). Trends between faces are barely tested. No measured case had a halogen, a precursor or a large ligand, or was on Mo or a compound.", "A random 75 early fragments were searched again, about three times as hard and from another seed. In rev-vdW-DF2 that found a state over 0.1 eV lower (3% of a mean formation energy) in 6 of them, by at most 0.8 eV. The larger ones among them had had about 50 to 65 starts on PET-MAD, where later ones have 112."], "first_starts_that_became_something_else_on_PET-MAD": {"[CH]1[CH][CH2][CH2][CH]2[O][CH]2[CH2][CH2]1*": 9, "cyclo[C(O)CH2CH2CHCHCH2CH2CH]* + H*": 5, "[O][CH]1[CH2][CH2][CH]2[CH][CH2][CH2][CH]12*": 4, "cyclo[C(O)CH2CH2CH2CHCHCH2CH2]*": 3, "others": 6}, "formation_energy_eV": {"reaction": "H2O(g) + 8 CH4(g) → cyclo[CH(O)CH2CH2CHCHCH2CH2CH]* + 11 H2(g)", "rev-vdW-DF2": 8.17, "r²SCAN+rVV10": 8.81, "optB88-vdW": 7.97, "RPBE": 10.9, "range": "2.93 eV, 33% of their mean size (0.84 eV without RPBE)", "signs": "agree"}, "in_rev-vdW-DF2": {"bonded": "O to 3 Cu; C to 1 Cu", "bonds_to_the_slab_Å": {"O1–Cu(s)": [1.98, 1.99, 2.12], "C4–Cu(s)": [2.06]}, "own_bonds_Å": {"O1–C2": 1.46, "C2–C4": 1.54, "C4–C6": 1.53, "C6–C9": 1.55, "C9–C12": 1.5, "C12–C14": 1.34, "C14–C16": 1.5, "C2–C19": 1.53, "C16–C19": 1.54}, "bader_charge_e": -0.76, "bader_charges_e": {"O1": -1.05, "C2": 0.44, "C4": -0.17, "C6": 0.05, "C9": 0.04, "C12": -0.04, "C14": -0.04, "C16": 0.05, "C19": 0.04}, "work_function_eV": {"clean": 5.02, "with_it": 4.53}, "d_band_centre_of_the_bonded_atoms_when_clean_eV": -2.44, "largest_move_of_a_slab_atom_Å": 0.2, "wavenumbers_cm-1": "28 53 54 112 127 173 199 249 266 301 306 345 435 463 509 536 571 607 717 751 810 847 857 874 934 937 961 973 983 1008 1020 1060 1098 1113 1181 1192 1210 1235 1257 1270 1284 1297 1306 1312 1326 1379 1404 1418 1430 1447 1650 2879 2891 2896 2911 2916 2930 2937 2949 2964 2976 3032 3055", "poses_and_their_eV_above_it_on_the_structures_mesh": [["O to 3 Cu; C to 1 Cu", 0.0], ["O to 2 Cu; C to 1 Cu", 0.01], ["O to 2 Cu; C to 1 Cu", 0.1], ["O to 2 Cu; C to 1 Cu", 0.15]], "structure_Å": "O1 0.00 0.00 1.29; C2 -0.01 0.80 2.51; H3 0.97 0.62 2.99; C4 -0.13 2.31 2.22; H5 -1.16 2.64 2.45; C6 0.87 3.20 2.96; H7 0.86 4.21 2.52; H8 1.90 2.81 2.82; C9 0.59 3.37 4.48; H10 1.22 4.21 4.84; H11 -0.46 3.70 4.60; C12 0.86 2.16 5.33; H13 1.83 2.13 5.84; C14 0.04 1.11 5.46; H15 0.36 0.26 6.08; C16 -1.27 0.97 4.75; H17 -1.71 1.96 4.57; H18 -2.00 0.41 5.37; C19 -1.12 0.24 3.40; H20 -0.91 -0.83 3.56; H21 -2.07 0.30 2.84; Cu(s) 0.00 -1.76 0.10; Cu(s) -1.38 0.52 -0.04; Cu(s) 1.38 0.54 -0.03; Cu(s) 0.01 2.73 0.20"}, "run_times": ["a search for a fragment's poses with the learned potential PET-MAD (85 atoms): 880 s on 16 vCPUs (AMD EPYC).", "relaxations with a learned potential, and not DFT (85 atoms): 20 s on one shared H100.", "rev-vdW-DF2 relaxation of a slab, 6 runs (64 to 85 atoms): 33 to 2,068 s each on 16 vCPUs (AMD EPYC, Intel Xeon).", "rev-vdW-DF2 single point on a slab, with a search for lower electronic states, 4 runs (64 to 85 atoms): 22 to 804 s each on 16 vCPUs (AMD EPYC, Intel Xeon).", "r²SCAN+rVV10 single point on a slab, with a search for lower electronic states, 2 runs (64 to 85 atoms): 210 to 376 s each on 16 vCPUs (AMD EPYC).", "optB88-vdW single point on a slab, with a search for lower electronic states, 2 runs (64 to 85 atoms): 73 to 164 s each on 16 vCPUs (Intel Xeon).", "RPBE single point on a slab, with a search for lower electronic states, 2 runs (64 to 85 atoms): 50 to 78 s each on 16 vCPUs (AMD EPYC).", "rev-vdW-DF2 force constants of an adsorbate by finite differences in the DFT code, 4 runs (85 atoms): 402 to 1,358 s each on 16 vCPUs (AMD EPYC, Intel Xeon)."]}